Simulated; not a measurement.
{"formula": "C12H10CuIN6", "space_group": "P-1", "property": "orbital make-up of the electronic states", "method": {"name": "r²SCAN+rVV10, with Löwdin's projections of the states", "program": "our DFT code", "known_error": "In our tests on 61 crystals, our DFT code and VASP agreed within 0.05 eV on a centre and 1 point on a share nine times in ten, but another choice of orbitals often changes a share by 10 to 60% of itself, and typically moves a centre by 0.1 eV, or by 0.3 for an early metal's d and 0.7 for a metal's p."}, "notes": ["Our DFT code projects the states on free atoms' orbitals, made orthogonal by Löwdin's method, and our own script averages over energy, so counts and shares are approximate.", "A shell's centre is the mean energy of the middle 80% of its filled states, over all its element's atoms, and its marks are the means around their 10% and 90% points. Its count includes its share of the bonds, so a formally empty shell has one too.", "Energies are from the valence-band top, and states are counted down to −12 eV. A shell may have gaps between its marks, so its centre is a mean and needn't be a level. Weight in a distant band can pull a mark far out, and the centre too.", "The shares of the highest filled and the lowest empty state are means over any states that are degenerate with them. Those within 0.3 eV can differ, since a flatter band nearby can outweigh that state.", "The rest of the states lies in shells that aren't named, such as most elements' outer s, or in no orbital, as between the atoms. Most metals' empty p shells aren't projected on, so their neighbours' counts and shares take in part of that weight.", "These states are calculated without spin–orbit coupling, which would split I 5p.", "The remaining notes are on the crystal's structure and ground state.", "r²SCAN binds monovalent Cu in halides too weakly against divalent Cu and the metal, by 0.3 to 0.5 eV for each Cu atom in our tests against measurement. So it makes the real CuCl, CuBr and CuI unstable, and halides with less Cu too stable.", "r²SCAN+rVV10 puts Cu's and Ag's filled d levels too high, so such a compound's gap is typically 0.6 to 1.1 eV too narrow, and can close."], "caution": "Some of these results are doubtful; see the notes after them.", "structure": {"cell": {"a": 8.018, "b": 8.976, "c": 10.096, "alpha": 74.92, "beta": 74.41, "gamma": 65.48}, "sites": [["Cu", "2i", 0.04, 0.499, 0.1184], ["C", "2i", 0.1194, 0.8091, 0.1079], ["C", "2i", 0.1776, 0.4423, 0.3652], ["C", "2i", 0.2048, 0.921, 0.6099], ["C", "2i", 0.1858, 0.6038, 0.2998], ["C", "2i", 0.1855, 0.9053, 0.1516], ["C", "2i", 0.2105, 0.1978, 0.4906], ["C", "2i", 0.266, 0.7803, 0.7083], ["C", "2i", 0.2674, 0.049, 0.5951], ["C", "2i", 0.2543, 0.6925, 0.3514], ["C", "2i", 0.2545, 0.8452, 0.2752], ["C", "2i", 0.3857, 0.7719, 0.7896], ["C", "2i", 0.4384, 0.9067, 0.7691], ["N", "2i", 0.1013, 0.3694, 0.3121], ["N", "2i", 0.1244, 0.2159, 0.389], ["N", "2i", 0.1198, 0.6611, 0.1787], ["N", "2i", 0.2441, 0.3387, 0.4795], ["N", "2i", 0.331, 0.3728, 0.565], ["N", "2i", 0.3829, 0.0418, 0.6734], ["H", "2i", 0.0664, 0.849, 0.0113], ["H", "2i", 0.1086, 0.9316, 0.5478], ["H", "2i", 0.1862, 1.0236, 0.0894], ["H", "2i", 0.218, 0.6794, 0.7239], ["H", "2i", 0.2275, 0.4477, 0.6302], ["H", "2i", 0.3102, 0.6411, 0.4466], ["H", "2i", 0.3075, 0.9171, 0.3121], ["H", "2i", 0.3864, 0.2603, 0.6271], ["H", "2i", 0.4357, 0.6644, 0.8684], ["H", "2i", 0.4701, 0.0944, 0.1682], ["I", "2i", 0.2928, 0.3409, 0.9319]], "relaxed_in": "r²SCAN+rVV10", "starting_structure": "a measured one from the Crystallography Open Database"}, "values": {"filled_shells": {"Cu 3d": {"electrons_per_atom": 9.8, "centre_eV": -1.03, "lower_mark_eV": -3.0, "upper_mark_eV": -0.1}, "C 2p": {"electrons_per_atom": 2.5, "centre_eV": -6.29, "lower_mark_eV": -9.8, "upper_mark_eV": -2.9}, "N 2p": {"electrons_per_atom": 3.3, "centre_eV": -5.97, "lower_mark_eV": -10.6, "upper_mark_eV": -2.5}, "H 1s": {"electrons_per_atom": 0.6, "centre_eV": -7.36, "lower_mark_eV": -10.3, "upper_mark_eV": -4.7}, "I 5p": {"electrons_per_atom": 5.5, "centre_eV": -2.44, "lower_mark_eV": -3.9, "upper_mark_eV": -0.4}}, "shares_within_0.3_eV_of_the_valence_band_top_percent": {"Cu 3d": 68, "I 5p": 16, "N 2p": 8, "C 2p": 2, "the rest": 5}, "shares_within_0.3_eV_of_the_conduction_band_bottom_percent": {"C 2p": 60, "N 2p": 32, "Cu 3d": 2, "I 5p": 1, "H 1s": 1, "the rest": 4}, "shares_of_the_highest_filled_state_percent": {"Cu 3d": 79, "N 2p": 11, "C 2p": 2, "the rest": 7}, "shares_of_the_lowest_empty_state_percent": {"C 2p": 60, "N 2p": 32, "Cu 3d": 2, "H 1s": 1, "I 5p": 1, "the rest": 5}}, "ground_state": {"method": "r²SCAN+rVV10", "program": "our DFT code", "energy_above_hull_meV_per_atom": 248, "magnetic_order": "none"}, "notes_on_the_results": {"notes": ["What a shell has below the lowest energy that is counted, as in the 2s bands of N, O and F, is left out, so its count can be short. That limit may run through a band here, so the marks and centres of N 2p and H 1s may depend on it.", "The remaining notes are on the crystal's structure and ground state.", "Its volume ends 7% smaller and its cell's a ends 6% shorter than in the measured structure from which it began. The calculation leaves out thermal and zero-point expansion."]}, "run_times": {"this_property": ["Our DFT code, r²SCAN+rVV10 single point with density of states (60 atoms, 36 k-points, 336-point k-mesh for the density of states): 4.9 min on 16 vCPUs (Intel Xeon)."]}}